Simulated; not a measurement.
{"formula": "Mg2TaPt3Sb3", "space_group": "Cc", "property": "orbital make-up of the electronic states", "method": {"name": "r²SCAN, with Löwdin's projections of the states", "program": "our DFT code", "known_error": "In our tests on 61 crystals, our DFT code and VASP agreed within 0.05 eV on a centre and 1 point on a share nine times in ten, but another choice of orbitals often changes a share by 10 to 60% of itself, and typically moves a centre by 0.1 eV, or by 0.3 for an early metal's d and 0.7 for a metal's p."}, "notes": ["Our DFT code projects the states on free atoms' orbitals, made orthogonal by Löwdin's method, and our own script averages over energy, so counts and shares are approximate.", "A shell's centre is the mean energy of the middle 80% of its filled states, over all its element's atoms, and its marks are the means around their 10% and 90% points. Its count includes its share of the bonds, so a formally empty shell has one too.", "Energies are from the valence-band top, and states are counted down to −12 eV, or −17 for Ta 5d, Sb 5s and Sb 5p. A shell may have gaps between its marks, so its centre is a mean and needn't be a level. Weight in a distant band can pull a mark far out, and the centre too.", "The shares of the highest filled and the lowest empty state are means over any states that are degenerate with them. Those within 0.3 eV can differ, since a flatter band nearby can outweigh that state.", "The rest of the states lies in shells that aren't named, such as most elements' outer s, or in no orbital, as between the atoms. At the lowest empty state it is so large that the named shells are a poor description. Most metals' empty p shells aren't projected on, so their neighbours' counts and shares take in part of that weight.", "The remaining notes are on the crystal's structure and ground state.", "The ground state's band edges weren't searched for again with spin–orbit coupling, so its gap with that may be too wide. The ground state's two gaps alone don't show whether spin–orbit coupling has inverted the bands."], "caution": "The crystal's structure or ground state is in some doubt; see the notes after the results.", "values": {"filled_shells": {"Ta 5d": {"electrons_per_atom": 3.9, "centre_eV": -3.34, "lower_mark_eV": -6.7, "upper_mark_eV": -0.7}, "Pt 5d": {"electrons_per_atom": 9.1, "centre_eV": -4.51, "lower_mark_eV": -6.0, "upper_mark_eV": -2.6}, "Sb 5s": {"electrons_per_atom": 1.7, "centre_eV": -10.44, "lower_mark_eV": -11.6, "upper_mark_eV": -4.3}, "Sb 5p": {"electrons_per_atom": 3.9, "centre_eV": -4.1, "lower_mark_eV": -6.8, "upper_mark_eV": -1.2}}, "shares_within_0.3_eV_of_the_valence_band_top_percent": {"Ta 5d": 45, "Sb 5p": 23, "Pt 5d": 18, "Sb 5s": 1, "the rest": 13}, "shares_within_0.3_eV_of_the_conduction_band_bottom_percent": {"Sb 5s": 33, "Ta 5d": 22, "Pt 5d": 8, "Sb 5p": 3, "the rest": 33}, "shares_of_the_highest_filled_state_percent": {"Ta 5d": 57, "Pt 5d": 16, "Sb 5p": 12, "Sb 5s": 2, "the rest": 14}, "shares_of_the_lowest_empty_state_percent": {"Sb 5s": 51, "Ta 5d": 3, "Pt 5d": 1, "Sb 5p": 1, "the rest": 44}}, "structure": {"cell": {"a": 7.7, "b": 13.325, "c": 7.707, "beta": 109.57}, "sites": [["Mg", "4a", 0, 0.0834, 0], ["Mg", "4a", 0.0059, 0.2519, 0.5007], ["Ta", "4a", 0.0054, 0.4174, 0.0018], ["Pt", "4a", 0.3628, 0.416, 0.1215], ["Pt", "4a", 0.3855, 0.2409, 0.6226], ["Pt", "4a", 0.3906, 0.0744, 0.1376], ["Sb", "4a", 0.2429, 0.085, 0.7559], ["Sb", "4a", 0.2567, 0.2462, 0.2503], ["Sb", "4a", 0.2635, 0.4114, 0.7489]], "relaxed_in": "r²SCAN", "starting_structure": "a calculated one from the Open Quantum Materials Database"}, "ground_state": {"method": "r²SCAN", "program": "our DFT code", "energy_above_hull_meV_per_atom": 0, "magnetic_order": "none"}, "notes_on_the_results": {"notes": ["These states are calculated without spin–orbit coupling, which would split Pt 5d, Sb 5p and Ta 5d, and could mix or swap the make-up of the band edges.", "The remaining notes are on the crystal's structure and ground state.", "Without spin–orbit coupling, a narrow gap in r²SCAN of a compound of Sb, Te, Hg or Tl can be too wide as well as too narrow."]}, "run_times": {"this_property": ["Our DFT code, r²SCAN single point with density of states (18 atoms, 100 k-points, 648-point k-mesh for the density of states): 2.4 min on 16 vCPUs (AMD EPYC)."]}}